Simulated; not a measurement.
{"material": "amorphous Sc₀.₆Ga₀.₄O₁.₅ on GaN", "family": "amorphous insulators on GaN and silicon carbide", "design": {"channel": "GaN", "host": "Sc", "guest": "Ga", "share": 0.4, "nitrogen": 0}, "what": "one cell of amorphous Sc₀.₆Ga₀.₄O₁.₅", "formula": "Ga18Sc28O69", "method": "Quenched from the melt with the learned potential PET-MAD, which also gave the vibrations, and relaxed with its cell in r²SCAN (our DFT code). The gap with vibrations is from one snapshot, so its difference from the gap at rest is noisy. A gap is at Γ. It passes over one filled level for every 20 anions, and up to as many empty ones that are spread over fewer than ten atoms. The optical permittivity is from r²SCAN in VASP.", "check_against_measurements": {"summary": "Barriers for holes were compared with 18 photoemission values from three groups, mostly of simple oxides on GaN. A change of insulator within one group's values was 0.63 eV off, against 1.03 eV for predicting no change, but among the metal oxides alone it was hardly better than predicting no change. Barriers for electrons failed the same check (1.6 eV off, no better than no change), and oxynitrides, the interface's own dipole and the other properties are unchecked.", "properties": {"barrier for holes": {"bar": "missed, with an error in a change of 0.63 eV, where 0.5 was allowed and predicting no change gives 1.03", "least_change_taken_as_resolved": "0.65 eV"}}, "failed": {"barrier for electrons": "an error in a change of 1.63 eV, against a bar of 0.50 and 1.60 for predicting no change"}}, "known_limit": "Against 12 measured cases on GaN and SiC, ten of this method's conduction edges were within about 0.8 eV, as often high as low. MgO's was about 3 eV too low, and that of an oxide of Al and Ti 1.5 eV too high. So a change in the barrier for electrons between insulators was no better than predicting none.", "caveats": ["By our own rule, a cell is partly crystallised if its cations' strongest Bragg peak is over half a perfect crystal's. Glassy ones have 0.15 to 0.4 of it, and some lie between.", "The hybrid's gaps of these glasses can miss those of real films by about 2 eV either way. Silica's is 9.9 eV against a measured 8.9 (Afanas'ev and Stesmans, 2000), and MgO's barriers on GaN are 2.3 eV for holes and 0.1 for electrons, against a measured 1.2 and 2.8 (Supardan and colleagues, 2019)."], "quench_ps": 14.4, "partly_crystallised": false, "density_g_cm3": 4.136, "optical_permittivity_zz": 3.759, "gap_ev": {"r2scan": 4.093, "hse06": 5.153, "dielectric_dependent_pbe0": 6.046, "dielectric_dependent_pbe0_with_vibrations": 5.729}, "cations": {"Ga": {"anions_around": 4.278, "median_bond_angstrom": 1.86}, "Sc": {"anions_around": 5.75, "median_bond_angstrom": 2.111}}, "largest_force_left_ev_angstrom": 0.028, "structure_from_learned_potential": {"lattice_angstrom": [[11.363, 0.0, 0.0], [0.0, 11.363, 0.0], [0.0, 0.0, 11.363]], "sites_fractional": [["O", 0.5639, 0.14, 0.9952], ["Sc", 0.9477, 0.7143, 0.8506], ["Sc", 0.2385, 0.9977, 0.7521], ["O", 0.6482, 0.4483, 0.9438], ["O", 0.0736, 0.0378, 0.046], ["O", 0.3869, 0.4684, 0.3325], ["O", 0.4358, 0.7258, 0.2221], ["Sc", 0.9408, 0.0617, 0.3909], ["O", 0.66, 0.7522, 0.1245], ["O", 0.4518, 0.3722, 0.104], ["O", 0.6855, 0.6972, 0.6606], ["O", 0.9099, 0.7869, 0.6718], ["O", 0.8307, 0.2612, 0.7277], ["O", 0.4891, 0.8753, 0.0059], ["O", 0.3087, 0.9321, 0.2876], ["Sc", 0.9866, 0.95, 0.6875], ["Sc", 0.7068, 0.5767, 0.8028], ["O", 0.917, 0.0925, 0.5753], ["O", 0.0869, 0.8144, 0.2364], ["Sc", 0.7317, 0.8586, 0.7419], ["Sc", 0.8576, 0.335, 0.8999], ["Ga", 0.2168, 0.711, 0.7247], ["Sc", 0.4299, 0.5527, 0.1783], ["Sc", 0.42, 0.2418, 0.9915], ["Ga", 0.7724, 0.1183, 0.6621], ["O", 0.2078, 0.3003, 0.2306], ["Ga", 0.1552, 0.4551, 0.2224], ["Ga", 0.6929, 0.4307, 0.0981], ["Ga", 0.487, 0.4107, 0.6797], ["O", 0.1104, 0.6561, 0.8292], ["O", 0.0872, 0.0862, 0.748], ["O", 0.6815, 0.7513, 0.3833], ["O", 0.1563, 0.4427, 0.4083], ["O", 0.2433, 0.7053, 0.4131], ["O", 0.4132, 0.5427, 0.6086], ["Ga", 0.1539, 0.35, 0.9308], ["O", 0.8989, 0.8916, 0.0981], ["O", 0.9583, 0.2559, 0.391], ["O", 0.3701, 0.1458, 0.1607], ["Sc", 0.7104, 0.1292, 0.118], ["O", 0.4558, 0.8364, 0.5898], ["Ga", 0.5717, 0.9945, 0.9275], ["O", 0.3824, 0.5739, 0.0062], ["O", 0.3512, 0.7465, 0.7996], ["Ga", 0.1973, 0.0017, 0.3777], ["O", 0.4436, 0.3593, 0.8323], ["O", 0.5416, 0.0297, 0.4594], ["O", 0.1597, 0.6091, 0.6073], ["Sc", 0.2588, 0.7587, 0.2427], ["Sc", 0.4918, 0.6957, 0.6737], ["Ga", 0.3486, 0.8358, 0.9374], ["Ga", 0.5702, 0.195, 0.5011], ["O", 0.1688, 0.2513, 0.577], ["O", 0.7708, 0.7446, 0.8893], ["O", 0.0121, 0.6742, 0.0247], ["Sc", 0.9133, 0.0269, 0.956], ["O", 0.1578, 0.8536, 0.6698], ["Ga", 0.4867, 0.4925, 0.9175], ["Sc", 0.1103, 0.7643, 0.508], ["O", 0.5207, 0.2201, 0.3432], ["O", 0.9771, 0.4129, 0.5997], ["Sc", 0.2943, 0.5441, 0.469], ["Sc", 0.9787, 0.4987, 0.4313], ["O", 0.6488, 0.4464, 0.6812], ["O", 0.8091, 0.4557, 0.4294], ["Sc", 0.202, 0.5964, 0.9872], ["Ga", 0.5131, 0.981, 0.6253], ["O", 0.2408, 0.2292, 0.9807], ["O", 0.5731, 0.9273, 0.782], ["O", 0.4484, 0.2926, 0.5695], ["O", 0.8661, 0.8936, 0.3742], ["O", 0.7093, 0.2932, 0.1801], ["Sc", 0.1908, 0.1394, 0.1287], ["O", 0.0953, 0.099, 0.2946], ["Ga", 0.3188, 0.1936, 0.5695], ["O", 0.0239, 0.3242, 0.8333], ["Sc", 0.4419, 0.0568, 0.3055], ["O", 0.2946, 0.1398, 0.414], ["O", 0.5396, 0.6127, 0.8234], ["Sc", 0.7904, 0.2897, 0.3427], ["O", 0.7276, 0.9116, 0.5649], ["O", 0.2382, 0.7793, 0.0417], ["O", 0.9997, 0.4898, 0.2533], ["Sc", 0.7896, 0.3888, 0.5968], ["O", 0.3102, 0.9869, 0.9017], ["Sc", 0.0154, 0.2293, 0.6694], ["O", 0.8326, 0.0091, 0.7762], ["O", 0.962, 0.6843, 0.4389], ["Ga", 0.9484, 0.5549, 0.114], ["O", 0.7224, 0.2527, 0.5022], ["Sc", 0.6878, 0.9422, 0.3829], ["O", 0.8897, 0.5359, 0.7981], ["O", 0.8553, 0.664, 0.2099], ["O", 0.619, 0.5297, 0.204], ["O", 0.0836, 0.9428, 0.4742], ["O", 0.5813, 0.9703, 0.2305], ["Sc", 0.3968, 0.3063, 0.2593], ["Ga", 0.6988, 0.6585, 0.2546], ["Sc", 0.0626, 0.4976, 0.7373], ["Ga", 0.527, 0.8368, 0.1564], ["O", 0.8396, 0.1871, 0.9962], ["Ga", 0.9404, 0.7784, 0.2882], ["O", 0.2405, 0.5866, 0.1834], ["O", 0.6111, 0.1204, 0.6523], ["Sc", 0.7979, 0.7522, 0.5239], ["O", 0.7224, 0.9753, 0.9953], ["O", 0.7822, 0.1009, 0.3027], ["O", 0.3656, 0.0674, 0.655], ["Sc", 0.071, 0.8563, 0.0556], ["Ga", 0.7699, 0.8221, 0.035], ["O", 0.2097, 0.4678, 0.8392], ["O", 0.001, 0.8826, 0.8782], ["Sc", 0.133, 0.2615, 0.3942], ["O", 0.1072, 0.4502, 0.0533], ["O", 0.8491, 0.4503, 0.0446]]}, "structure_after_r2scan": {"lattice_angstrom": [[11.468, -0.174, -0.122], [-0.174, 11.399, -0.162], [-0.122, -0.162, 11.117]], "sites_fractional": [["O", 0.5757, 0.14, 0.994], ["Sc", 0.9411, 0.7114, 0.8514], ["Sc", 0.2283, 0.0036, 0.7453], ["O", 0.632, 0.4574, 0.9488], ["O", 0.0822, 0.0336, 0.043], ["O", 0.3854, 0.465, 0.3379], ["O", 0.4376, 0.7223, 0.2247], ["Sc", 0.942, 0.0652, 0.3744], ["O", 0.6633, 0.7478, 0.1201], ["O", 0.4501, 0.3701, 0.1083], ["O", 0.6803, 0.6989, 0.6658], ["O", 0.9012, 0.7936, 0.6814], ["O", 0.8355, 0.263, 0.729], ["O", 0.4794, 0.8798, 0.0103], ["O", 0.3096, 0.9351, 0.2876], ["Sc", 0.9766, 0.9522, 0.6434], ["Sc", 0.6985, 0.5764, 0.8119], ["O", 0.9124, 0.0995, 0.5611], ["O", 0.0903, 0.8073, 0.2718], ["Sc", 0.7351, 0.8621, 0.7538], ["Sc", 0.8766, 0.34, 0.8983], ["Ga", 0.2073, 0.7166, 0.7221], ["Sc", 0.4262, 0.5477, 0.184], ["Sc", 0.4305, 0.2392, 0.9892], ["Ga", 0.7693, 0.1212, 0.6566], ["O", 0.2105, 0.3003, 0.2239], ["Ga", 0.1526, 0.4503, 0.2124], ["Ga", 0.687, 0.4291, 0.0985], ["Ga", 0.4864, 0.4144, 0.6786], ["O", 0.103, 0.6609, 0.8296], ["O", 0.0659, 0.0764, 0.7566], ["O", 0.6789, 0.7547, 0.3836], ["O", 0.1543, 0.4416, 0.4075], ["O", 0.2566, 0.7056, 0.417], ["O", 0.4141, 0.5433, 0.6097], ["Ga", 0.1742, 0.3538, 0.9175], ["O", 0.8969, 0.8702, 0.1508], ["O", 0.9598, 0.2537, 0.383], ["O", 0.3758, 0.1449, 0.153], ["Sc", 0.7351, 0.1305, 0.1023], ["O", 0.4495, 0.8364, 0.5881], ["Ga", 0.5743, 0.9893, 0.9339], ["O", 0.3736, 0.5723, 0.0105], ["O", 0.3424, 0.7467, 0.8029], ["Ga", 0.1999, 0.0092, 0.3726], ["O", 0.4374, 0.3599, 0.8297], ["O", 0.5415, 0.0299, 0.4601], ["O", 0.1551, 0.6111, 0.6005], ["Sc", 0.2645, 0.7587, 0.2452], ["Sc", 0.4884, 0.7026, 0.6786], ["Ga", 0.3365, 0.8431, 0.9404], ["Ga", 0.5716, 0.1949, 0.5057], ["O", 0.1694, 0.2387, 0.5765], ["O", 0.7701, 0.7372, 0.8967], ["O", 0.0097, 0.6708, 0.0336], ["Sc", 0.9588, 0.0517, 0.9109], ["O", 0.1467, 0.8546, 0.6671], ["Ga", 0.4754, 0.4977, 0.9178], ["Sc", 0.1162, 0.7687, 0.4864], ["O", 0.5318, 0.2202, 0.3417], ["O", 0.9825, 0.4054, 0.5945], ["Sc", 0.2934, 0.5449, 0.4712], ["Sc", 0.9792, 0.4998, 0.429], ["O", 0.6468, 0.4451, 0.682], ["O", 0.8109, 0.4499, 0.4332], ["Sc", 0.1978, 0.6008, 0.9887], ["Ga", 0.5114, 0.9806, 0.6272], ["O", 0.25, 0.229, 0.967], ["O", 0.5725, 0.922, 0.7837], ["O", 0.4504, 0.2917, 0.5675], ["O", 0.8697, 0.8945, 0.4024], ["O", 0.7195, 0.2932, 0.1734], ["Sc", 0.2013, 0.1431, 0.1194], ["O", 0.0983, 0.0982, 0.2849], ["Ga", 0.3213, 0.1924, 0.5662], ["O", 0.0366, 0.324, 0.8246], ["Sc", 0.4504, 0.0542, 0.2977], ["O", 0.3007, 0.1504, 0.4027], ["O", 0.5341, 0.6159, 0.8267], ["Sc", 0.7889, 0.2851, 0.3445], ["O", 0.7214, 0.9119, 0.5727], ["O", 0.2288, 0.7854, 0.0484], ["O", 0.9997, 0.4791, 0.2475], ["Sc", 0.793, 0.3948, 0.6061], ["O", 0.2999, 0.9893, 0.8974], ["Sc", 0.0126, 0.2331, 0.6587], ["O", 0.8388, 0.0138, 0.7634], ["O", 0.9592, 0.6822, 0.4503], ["Ga", 0.9378, 0.5585, 0.1218], ["O", 0.7272, 0.2466, 0.5102], ["Sc", 0.688, 0.9399, 0.3895], ["O", 0.8837, 0.5273, 0.787], ["O", 0.8507, 0.6492, 0.2305], ["O", 0.6133, 0.5248, 0.2091], ["O", 0.0917, 0.9579, 0.4799], ["O", 0.582, 0.9596, 0.2357], ["Sc", 0.4002, 0.3024, 0.2668], ["Ga", 0.6935, 0.6572, 0.2541], ["Sc", 0.0649, 0.5009, 0.7315], ["Ga", 0.5314, 0.8265, 0.1536], ["O", 0.8633, 0.1873, 0.9863], ["Ga", 0.9302, 0.784, 0.2938], ["O", 0.2377, 0.5859, 0.1875], ["O", 0.6087, 0.1219, 0.6603], ["Sc", 0.7913, 0.7495, 0.5303], ["O", 0.7274, 0.9691, 0.9959], ["O", 0.7871, 0.0971, 0.2904], ["O", 0.3609, 0.0651, 0.6505], ["Sc", 0.059, 0.8575, 0.074], ["Ga", 0.7805, 0.826, 0.0422], ["O", 0.2147, 0.4786, 0.8286], ["O", 0.9692, 0.8758, 0.9152], ["Sc", 0.1336, 0.2638, 0.3888], ["O", 0.113, 0.4445, 0.0414], ["O", 0.8402, 0.4564, 0.0373]]}, "run_times": ["r²SCAN and HSE06 on the channel's crystal in our DFT code (4 atoms): 11 s on 16 vCPUs (Intel Xeon).", "melt, quench and vibrations of the glass with PET-MAD, 6 runs (115 atoms): 1,354 to 2,599 s each on 4 vCPUs (AMD EPYC, Intel Xeon).", "r²SCAN relaxation of the glass in our DFT code, 6 runs (115 atoms): 100 to 635 s each on 16 vCPUs (AMD EPYC, Intel Xeon).", "levels of the glass in our DFT code, once with HSE06 and twice with dielectric-dependent PBE0, 6 runs (115 atoms): 388 to 642 s each on 16 vCPUs (AMD EPYC).", "melt and quench of the insulator on the channel with PET-MAD, 10 runs (297 atoms): 1,052 to 3,020 s each on 16 vCPUs (AMD EPYC, Intel Xeon).", "r²SCAN relaxation of the stack in our DFT code, 10 runs (387 atoms): 368 to 749 s each on 16 vCPUs (AMD EPYC, Intel Xeon)."]}